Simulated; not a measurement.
{"formula": "C4H4BrN2NaO3", "space_group": "C2/c", "property": "point defect", "of": {"defect": "C vacancy", "site": ["C", "8f", 0.2135, 0.0473, 0.6699]}, "method": {"name": "DD-RSH-CAM supercell at one k-point, with the atoms held where r²SCAN+rVV10 left them after a search in PBEsol, and corrected for its size", "program": "VASP 6.6.1, with our DFT code for the band gap and the permittivities, and pydefect 0.10.1 for the correction"}, "notes": ["Only the nearest neighbours are listed, so longer bonds may be left out.", "The remaining notes are on the crystal's structure and ground state.", "The gap in r²SCAN+rVV10 is typically 20 to 30% too narrow, by our tests."], "caution": "Some of these results are doubtful; see the notes after them.", "structure": {"cell": {"a": 14.031, "b": 7.128, "c": 13.854, "beta": 103.03}, "sites": [["Na", "4e", 0, 0.1212, 0.25], ["Na", "4e", 0, 0.6339, 0.25], ["C", "8f", 0.1132, 0.1022, 0.6157], ["C", "8f", 0.1657, 0.083, 0.4599], ["C", "8f", 0.2135, 0.0473, 0.6699], ["C", "8f", 0.2246, 0.4556, 0.8915], ["O", "8f", 0.0454, 0.1258, 0.6565], ["O", "8f", 0.1535, 0.3596, 0.8571], ["O", "8f", 0.1489, 0.1151, 0.3709], ["N", "8f", 0.101, 0.1347, 0.5164], ["N", "8f", 0.2505, 0.493, 0.9917], ["H", "8f", 0.0377, 0.2005, 0.4791], ["H", "8f", 0.2044, 0.4464, 0.0349], ["H", "8f", 0.2107, 0.0359, 0.2349], ["H", "8f", 0.2483, 0.3221, 0.3021], ["Br", "8f", 0.0847, 0.3701, 0.125]], "relaxed_in": "r²SCAN+rVV10", "starting_structure": "a measured one from the Crystallography Open Database"}, "values": {"host_band_gap_eV": 6.77, "stable_charges": [2, 1, 0, -1], "transition_levels": [{"charges": "+2/+1", "above_valence_band_eV": 0.86, "below_conduction_band_eV": 5.91}, {"charges": "+1/0", "above_valence_band_eV": 1.45, "below_conduction_band_eV": 5.32}, {"charges": "0/-1", "above_valence_band_eV": 6.23, "below_conduction_band_eV": 0.55}]}, "ground_state": {"method": "r²SCAN+rVV10", "program": "our DFT code", "energy_above_hull_meV_per_atom": 88, "magnetic_order": "none"}, "notes_on_the_results": {"notes": ["Charges from +2 to −4 were calculated, in a supercell of 180 atoms whose images lie 12.8 Å apart. There, at one mean-value k-point, away from Γ, VASP relaxed 35 defect structures with PBEsol, and then, with r²SCAN+rVV10, the best at each charge that the defect held. A relaxation stops, often at its first step in the second functional, once it is predicted to gain under 4 meV more in the first or 8 meV in the second, and that gain is counted. One that runs out of steps may have up to 50 meV left. The size correction (after Kumagai and Oba) uses a static permittivity of 3.8 to 5.0 by axis. Of two sites it is on the one that is lowest at a charge of −2, by 0.76 eV in PBEsol. Its other charges were started only there, and on another site its levels may differ. Of the four sites that C has, only three were calculated.", "VASP then ran DD-RSH-CAM on five of the defect's structures and on the perfect cell, with the atoms held. Those are the states that were stable in r²SCAN or might become so, and the hybrid hasn't tested any other charge. The valence-band top is the perfect cell's highest level, moved by r²SCAN's step from its k-point to the true top, and the gap of 6.8 eV is DD-RSH-CAM's by our DFT code. DD-RSH-CAM's share of exact exchange falls from 100% at short range to 37% at long range, which is the inverse of the crystal's electronic permittivity, and is half way between at 0.4 Å.", "As the Fermi level rises through the gap, the defect's charge goes from +2 to +1, then 0, then −1. (+2/+1) lies 0.86 eV above the valence-band top and 5.91 eV below the conduction-band bottom. (+1/0) lies 1.45 eV above the valence-band top and 5.32 eV below the conduction-band bottom. (0/−1) lies 6.23 eV above the valence-band top and 0.55 eV below the conduction-band bottom.", "Counting from the valence-band top, the study from r²SCAN+rVV10's energies, in HSE06's gap of 4.5 eV, has (+2/0) at 0.13 eV; (0/−1) at 4.36 eV. That puts (+2/0) 4.34 eV and (0/−1) 0.11 eV below HSE06's conduction-band bottom.", "At a charge of −1, with one unpaired electron and 77% of the atoms' spin on two O and two C, one H atom nearby moves 1.5 Å, and then has 1 H at 0.75 Å, while one other H atom moves 1.1 Å away from the site, and 4 atoms have between them formed 1 H–H bond of 0.75 Å and 1 C–C bond of 1.46 Å. At a charge of 0, one H atom nearby moves 2.2 Å, into the empty site, and then has 1 C at 1.10 Å, while one other H atom moves 1.8 Å, and 5 atoms have between them formed 1 H–O bond of 0.98 Å, 1 C–H bond of 1.10 Å and 1 C–C bond of 1.54 Å. At a charge of +1, with one unpaired electron and 98% of the atoms' spin on two Br, one H atom nearby moves 2.1 Å, into the empty site, and then has 1 C at 1.10 Å, while one other H atom moves 2.0 Å, and 5 atoms have between them formed 1 H–O bond of 0.98 Å, 1 C–H bond of 1.10 Å and 1 C–C bond of 1.54 Å. At a charge of +2, one H atom nearby moves 2.1 Å, and then has 1 O at 1.09 Å, while one other H atom moves 1.8 Å, and 7 atoms have between them formed 1 C–H bond of 1.09 Å, 1 H–O bond of 1.09 Å, 1 Br–H bond of 1.84 Å and 1 Br–C bond of 2.02 Å.", "At a charge of −2, DD-RSH-CAM leaves a force of 4.0 eV/Å, net of any in the perfect cell, on an atom of a localised state that misses being stable by 0.50 eV, so that state might gain up to some tenths of an eV by relaxing.", "It didn't settle on every site, so a lower one may have been missed. At the higher charges, the vacancy's holes can bond the anions around it in many ways. So further starting structures brought those anions together, or moved one towards the empty site. The most promising new structures, if any, were also relaxed in r²SCAN+rVV10, and count where it finds them clearly lower. A still lower one isn't ruled out.", "In the study in r²SCAN, the last hole at a charge of +2 and +1 is bound hardly more deeply, if at all, than one that traps itself in the perfect crystal, which gains 0.91 eV with its self-interaction avoided. So it may belong or pass to the host, and those charges may not be stable. In the study in r²SCAN, the last electron at a charge of −1 is bound hardly more deeply, if at all, than one that traps itself in the perfect crystal, which gains 0.58 eV with its self-interaction avoided. So it may belong or pass to the host, and that charge may not be stable. In our tests on nine oxides of Zn, Cd or main-group metals, DD-RSH-CAM's gap was always wider than the measured one, by 0.7 eV on average. So this gap may be too wide, and levels may lie nearer one edge or both than is given.", "The remaining notes are on the crystal's structure and ground state.", "Its volume ends 5% smaller than in the measured structure from which it began."], "on_the_method": {"known_error": "This sort of defect wasn't checked systematically, but donors' levels deeper than 0.1 eV were 0.4 eV from measured ones on average, and anion vacancies' 0.2 eV."}}, "run_times": {"this_property": ["Our DFT code, r²SCAN DFPT permittivity and Born charges with their ground state (60 atoms, 16 k-points, further k-points of its own for the field's response): 52 s on 16 vCPUs (Intel Xeon).", "Our DFT code, RPA@r²SCAN dielectric matrix at one q-point with its ground state (60 atoms, 3 k-points, 2,815 empty bands, 100 eV screening cutoff): 6.0 min on 16 vCPUs (Intel Xeon).", "Our DFT code, DD-RSH-CAM single point (60 atoms, 15 k-points): 3.5 min on 32 vCPUs (Intel Xeon).", "Our DFT code, r²SCAN single point, 2 runs (60 atoms): 8 s (16 k-points) and 14 s (72 k-points) on 16 vCPUs (AMD EPYC).", "Our DFT code, r²SCAN single point with band energies, 3 runs (60 atoms): from 11 s (16 k-points, bands at 6 k-points) to 41 s (36 k-points, bands at 4 k-points) on 16 vCPUs, summing to 77 s.", "Our DFT code, HSE06 single point (60 atoms, 15 k-points): 2.3 min on 32 vCPUs (Intel Xeon).", "Our DFT code, r²SCAN DFPT Γ-point phonons, permittivity and Born charges with their ground state (60 atoms, 16 k-points, further k-points of its own for the field's response): 2.5 min on 16 vCPUs (AMD EPYC).", "pydefect, finite-size charge corrections, 40 runs: 2 to 4 s each on 4 vCPUs, summing to 2.1 min.", "Its runs, timed or not, include those on the perfect crystal, and the semilocal search for the defect's structures."]}}